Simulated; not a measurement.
{"property": "capture of carriers at a defect's level", "host": "α-quartz SiO₂", "formula": "SiO2", "space_group": "P3_221", "defect": "an interstitial F next to an interstitial F", "symbol": "F_i–F_i", "level": "(0/-1)", "method": "Every value is calculated by DFT, and not measured, in our plane-wave PAW DFT code. Each is under its method's name: the screened hybrid HSE06; DD-r²SCAN, which is r²SCAN with a share of 1/ε∞ = 0.417 of unscreened exact exchange; the middle-range hybrid HISS; or plain r²SCAN, whose gap is too narrow. The cell has 144 sites, on r²SCAN's lattice, with one mean-value k-point and smooth cutoffs centred on 510 eV (HSE06 and HISS) and 570 eV (DD-r²SCAN and r²SCAN). Each charge's start came from a search of many sites, shapes and spins in r²SCAN and HSE06, on an earlier build. HSE06 relaxed those starts. To find two states that a downhill path joins, one charge's structure is then given the other charge and relaxed. Each method relaxed both states at those spins, and followed each along the line through the minima, with closed shells kept unpolarised. Lower electronic states were searched for at both minima's structures, and not at the other points. The points take a looser SCF tolerance than the default, which moved a test's energy by under 0.2 meV. Where the carrier leaves its orbital on the defect, the difference of the two curves is extended as a straight line. Levels have Kumagai and Oba's correction (Phys. Rev. B 89, 195205), and count from that method's own band edges. The ions beyond the cell are added, as a second vibration that a point charge displaces, to the relaxation energies, Huang–Rhys factors, light, barriers and cross-sections. Cross-sections follow Alkauskas, Yan and Van de Walle (Phys. Rev. B 90, 075202), on each method's anharmonic curves. All take HSE06's electron–phonon coupling with the bands within 26 meV of the edge, uncorrected for the cell's charge, and a point charge's Sommerfeld factor at HSE06's harmonic mean mass. That analysis is by our own code. There is no spin–orbit coupling, dispersion term, vibrational entropy or narrowing of the gap by vibrations.", "lab_check": {"result": "This kind missed most of the marks that were set before it was compared with measurements. Only its levels passed. The figures are HSE06's, mostly for Si, Ge and GaN, and no gate oxide or silicon nitride was checked.", "levels": "Passed in HSE06 and DD-r²SCAN, and missed in the other two. 55 of 57 were found, and missed by 0.13 eV on average (10% of the gap), and by up to 0.67. DD-r²SCAN's missed by 0.13, HISS's by 0.18 and r²SCAN's by 0.28. Differences within a host missed by 0.14 eV, which is 90% of their mean size, though those over 0.2 eV had the right sign in 93% of pairs. The only three in oxides (Ga₂O₃ and ZnO) were all about 0.4 eV too shallow (34 to 71% of their depth). HSE06's gaps of GaN and AlN are 8% too narrow, and the other hybrids' 5 to 16% too wide. Oxides' gaps may be further off.", "relaxation_energies": "Missed. 20 were too large by 0.17 eV on average (53% of the measured mean), as an offset and not a factor, and the other hybrids' were larger still. In GaN about 0.07 eV of that comes from how the measured ones are defined. Changes within a host were good to 28%, and those over 0.1 eV had the right sign in 96% of pairs. Ten phonon energies were 37% too low, largely as they leave out the ions beyond the cell.", "light": "Missed. All 16 energies were too low, by 0.45 eV on average (17%; DD-r²SCAN's missed by 12% and HISS's by 11%) and by up to 1.3 in ZnO, though changes over 0.2 eV within a host all had the right sign. Ten widths in GaN were within 11% on average, but their order was unreliable.", "cross_sections": "Missed badly. 30 of 44 got a value. The 16 that release under three times their relaxation energy were off by a median factor of 10, and by up to 10⁵. The other 14 were off by a median factor of about 6,000, and by up to 10¹⁰ or more, nearly all too low, as were all 7 at attractive centres.", "barriers": "Missed. The cross-sections' own had a value for only 11, which missed by 0.02 eV on average, or as much as their size. Of the 16 classical barriers on the curves, 8 were under 0.1 eV, and the rest were 0.12 to 2.3 eV. So a high barrier or a small cross-section here doesn't show that the real capture is slow."}, "known_error": "A random sample, of 69 levels of 25 defects, was repeated in HSE06 in a cell about twice as large, at one k-point. In gaps over 2 eV the levels moved by 0.3% of the gap on average, the relaxation energies by 1.5% of their mean and the barriers by 5% of theirs. In narrower gaps those were 1.3%, 7% and 27%, the last mostly in a few cases. Cross-sections typically moved under twofold, but at worst by over 10⁵ (in Ge). By the later, fuller set of those repeats, about one in nine distances between the minima, and one in seven Huang–Rhys factors, moved by 10% or more. Searching 26 crossings in all coordinates changed their barriers by about 20% of their mean, and lowered 5 by over 0.1 eV. In a small cell, VASP's HSE06 repeated 172 sums of the two relaxation energies to 0.3% of their mean in the wider gaps, and to 0.5% in the narrower. In one more it ended in another electronic state, and was 55% higher. A barrier that rests on an extended curve is rough. Searching 61 defects again, with three times the random moves, found a lower state at 7 of their 183 stable charges (4%).", "definitions": "Q is the mass-weighted distance along the straight line from the higher charge's minimum (x = 0) to the lower's (x = 1). A charge's relaxation energy is its energy at the other's structure above its own minimum. Its phonon energy is from the cell's curvature along Q about that minimum, and its Huang–Rhys factor counts the phonons in its relaxation. A barrier on the curves is the least classical energy at which the two states meet, with the carrier at its band's edge. Tunnelling or a crossing off the line can make a real activation energy far lower, and a repulsive centre's field adds to it. Marcus's is (released − λ)²/4λ, for the mean relaxation energy λ, where the two are within twofold. A capture is inverted if it releases more than the final charge's relaxation energy. Light's energies are vertical ones, between the level and that band's edge. They're given where they lie in the gap and both charges keep the carrier on the defect, and don't show that it glows. A width is at half height, for a Gaussian. It takes one vibration along the line for all those in the cell, and so is narrower than they would give wherever soft and stiff ones both take part. A cross-section is for direct capture by many phonons alone, into one final structure, and is the coefficient over √(3kT/m), with the density-of-states mass. It leaves out capture through excited or hydrogen-like states, other vibrations, Auger capture and light, so a real one can be far larger. The carrier is taken to be in its band, though many oxides trap holes by themselves. A host's atom between the sites, with an empty site beside it, has sometimes just swung aside by about 1 Å, with its bonds whole. A small v is a vacancy.", "notes_with_values_in_HSE06_unless_they_name_another_method": ["Some of these results are doubtful; see the notes after them."], "band_gap_eV": {"HSE06": 7.82, "DD-r²SCAN": 10.58, "HISS": 8.97, "r²SCAN": 6.61}, "level_above_valence_band_eV": {"HSE06": 4.11, "DD-r²SCAN": 5.78, "HISS": 4.9, "r²SCAN": 3.07}, "distance_between_the_minima_u½Å": {"HSE06": 5.73, "DD-r²SCAN": 5.73, "HISS": 5.79, "r²SCAN": 5.6}, "longest_move_of_an_atom_Å": {"HSE06": 0.51, "DD-r²SCAN": 0.51, "HISS": 0.52, "r²SCAN": 0.5}, "part_of_each_relaxation_energy_from_ions_beyond_the_cell_eV": 0.33, "states": [{"charge": 0, "net_spin_μB": 0, "structure_in_HSE06": "One F lies between the sites, with 1 Si at 1.58 Å. One F lies 0.95 Å from a 2-fold site of O, with 1 Si at 1.58 Å. One O lies 0.86 Å from a 2-fold site of O, with 1 O at 1.45 Å and 1 Si at 1.65 Å. Of the host's other atoms, these have drawn apart: Si–O from 1.61 to 2.36 Å.", "relaxation_energy_eV": {"HSE06": 3.42, "DD-r²SCAN": 4.03, "HISS": 3.95, "r²SCAN": 2.73}, "phonon_energy_meV": {"HSE06": 33, "DD-r²SCAN": 34, "HISS": 34, "r²SCAN": 32}, "Huang_Rhys_factor": {"HSE06": 97.0, "DD-r²SCAN": 110.0, "HISS": 110.0, "r²SCAN": 78.0}}, {"charge": -1, "net_spin_μB": 1, "structure_in_HSE06": "One O lies between the sites, with 2 Si at 1.67 to 1.84 Å and 1 O at 1.99 Å. One F lies between the sites, with 1 Si at 1.64 Å. One F lies between the sites, with 1 Si at 1.57 Å. A 2-fold site of O is empty, 1.95 Å from the O, 1.41 Å from the F and 1.00 Å from the F.", "relaxation_is_a_rough_one_from_an_extended_curve_in": "HSE06, DD-r²SCAN, HISS and r²SCAN", "relaxation_energy_eV": {"HSE06": 5.46, "DD-r²SCAN": 6.03, "HISS": 6.02, "r²SCAN": 5.3}, "phonon_energy_meV": {"HSE06": 47, "DD-r²SCAN": 49, "HISS": 48, "r²SCAN": 45}, "Huang_Rhys_factor": {"HSE06": 110.0, "DD-r²SCAN": 120.0, "HISS": 120.0, "r²SCAN": 110.0}}], "electron_capture": {"reaction": "F_i–F_i(0) + e⁻ → F_i–F_i(-1)", "centre": "neutral", "energy_released_eV": {"HSE06": 3.71, "DD-r²SCAN": 4.8, "HISS": 4.07, "r²SCAN": 3.54}, "barrier_rests_on_an_extended_curve_in": "DD-r²SCAN and r²SCAN", "barrier_on_the_curves_eV": {"DD-r²SCAN": 0.08}, "Marcus's_barrier_eV": {"HSE06": 0.03, "DD-r²SCAN": 0.0, "HISS": 0.04, "r²SCAN": 0.01}, "absorbed_light_that_frees_the_carrier_eV": {"HSE06": 7.12, "DD-r²SCAN": 8.82, "HISS": 8.02, "r²SCAN": 6.26}, "doubts_on_the_cross_section": "The coupling along the line is very weak, as it is where symmetry forbids it, so other vibrations, or a band just past the edge, may carry the capture.", "direct_multiphonon_cross_section_at_300_K_cm²": {"HSE06": 9.1e-22, "DD-r²SCAN": 4e-20, "HISS": 5.5e-22, "r²SCAN": 2.6e-21}, "its_range_among_the_hybrids_in_decades": 1.9, "in_HSE06": {"coupling_eV_per_u½Å": 0.0002, "coupling_taken_at": "F_i–F_i(-1)", "Sommerfeld_factor_at_300_K": 1.0, "coefficient_at_300_K_cm³_per_s": 1.5e-14, "cross_section_cm²": {"150 K": 5.1e-23, "450 K": 3.7e-21}, "its_activation_energy_near_300_K_eV": 0.1}}, "hole_capture": {"reaction": "F_i–F_i(-1) + h⁺ → F_i–F_i(0)", "centre": "attractive", "energy_released_eV": {"HSE06": 4.11, "DD-r²SCAN": 5.78, "HISS": 4.9, "r²SCAN": 3.07}, "barrier_on_the_curves_eV": {"r²SCAN": 0.05}, "Marcus's_barrier_eV": {"HSE06": 0.01, "DD-r²SCAN": 0.03, "HISS": 0.0, "r²SCAN": 0.06}, "emitted_light_eV": {"HSE06": 0.7, "DD-r²SCAN": 1.76, "HISS": 0.96, "r²SCAN": 0.35}, "its_width_at_0_K_eV": {"DD-r²SCAN": 0.8, "HISS": 0.76}, "doubts_on_the_cross_section": "In HSE06, DD-r²SCAN, HISS and r²SCAN the curves cross close to the minimum at which the coupling was taken, where a coupling that is linear in the move vanishes, so the cross-section may be off tenfold or more, mostly by being too small. An attractive centre often captures much faster through its hydrogen-like states.", "direct_multiphonon_cross_section_at_300_K_cm²": {"HSE06": 7.1e-16, "DD-r²SCAN": 1.1e-18, "HISS": 3.3e-16, "r²SCAN": 2e-15}, "its_range_among_the_hybrids_in_decades": 2.8, "in_HSE06": {"coupling_eV_per_u½Å": 0.015, "coupling_taken_at": "F_i–F_i(-1)", "Sommerfeld_factor_at_300_K": 63.0, "coefficient_at_300_K_cm³_per_s": 4.1e-09, "cross_section_cm²": {"150 K": 9.3e-16, "450 K": 7.5e-16}, "its_activation_energy_near_300_K_eV": 0.0}}, "agreement_between_methods": {"the_level_lies": {"in the gap's upper half": "HSE06, DD-r²SCAN and HISS", "in the gap's lower half": "r²SCAN"}, "the_lower_barrier_on_the_curves_is": {"the hole's": "HSE06 and r²SCAN", "the electron's": "DD-r²SCAN", "neither, within 0.05 eV or both too high": "HISS"}, "the_electron's_capture_is": {"not inverted": "HSE06, DD-r²SCAN, HISS and r²SCAN"}, "the_hole's_capture_is": {"inverted": "HSE06, DD-r²SCAN, HISS and r²SCAN"}, "range_of_λ_among_the_hybrids_as_percent_of_its_mean": 12}, "atoms_in_HSE06": {"orbital_that_takes_the_carrier": "By Löwdin's projections at x = 0.4 and one k-point, which can make like atoms differ, it has 48% on O2 (mostly p) and 46% on O1 (mostly p), and 0% on the half of the atoms that is furthest from the defect.", "bonds_and_near_distances_that_change_most_Å_from_0_to_-1": ["Si3–O1 2.407 → 1.843", "O1–O2 1.446 → 1.987", "Si1–O2 2.355 → 1.830", "Si3–O4 1.599 → 1.681", "Si1–F1 1.576 → 1.641", "Si1–O3 1.597 → 1.641"], "columns": "atom | place at x = 0, in Å from the defect's middle | move to x = 1, in Å | moments at x = 0 and 1, in μB | Bader charges likewise", "nearest_atoms": ["F1 | 0.98 -1.08 0.26 | -0.21 0.18 0.26 | 0.00 0.00 | -0.87 -0.88", "F2 | -0.02 0.40 -1.19 | -0.01 -0.03 -0.06 | 0.00 0.00 | -0.87 -0.87", "O1 | -0.96 0.68 0.93 | 0.28 0.38 0.19 | 0.00 0.46 | -0.85 -1.27", "O2 | -2.00 0.57 1.93 | -0.16 -0.46 0.11 | 0.00 0.49 | -0.84 -1.24", "Si1 | -0.43 -0.88 0.93 | -0.26 0.27 0.28 | 0.00 0.01 | 3.34 3.35", "Si2 | 0.70 1.80 -1.27 | 0.00 -0.04 -0.01 | 0.00 0.00 | 3.35 3.36", "Si3 | -1.74 1.91 2.85 | 0.10 -0.30 -0.26 | 0.00 0.01 | 3.34 3.35", "O3 | -1.54 -1.78 0.23 | -0.07 0.20 0.04 | 0.00 0.00 | -1.67 -1.67", "O4 | -2.68 1.55 4.09 | 0.06 -0.02 -0.14 | 0.00 0.01 | -1.67 -1.67"]}, "curves_in_HSE06": {"columns": "x | Q in u½Å | the cell's energy in eV above its own minimum, of F_i–F_i(0) | of F_i–F_i(-1). Brackets mark a point that the curve leaves out, as one charge's electrons are changing their state there or before it, and a dash one that wasn't obtained.", "points": ["-0.75 | -4.29 | 2.569 | (6.824)", "-0.54 | -3.12 | 1.387 | (5.667)", "-0.36 | -2.06 | 0.606 | (4.905)", "-0.19 | -1.11 | 0.171 | (4.483)", "0.00 | 0.00 | 0.000 | (4.318)", "0.20 | 1.15 | 0.156 | 3.750", "0.40 | 2.29 | 0.570 | 2.425", "0.60 | 3.44 | 1.195 | 1.201", "0.80 | 4.58 | 2.042 | 0.327", "1.00 | 5.73 | 3.085 | 0.000", "1.13 | 6.49 | 3.816 | 0.160", "1.26 | 7.20 | 4.508 | 0.605", "1.39 | 7.95 | (5.324) | 1.393", "1.53 | 8.77 | – | 2.573"]}, "host_crystal": {"primitive_cell_Å": ["4.9192 0.0000 0.0000", "-2.4596 4.2602 0.0000", "0.0000 0.0000 5.4160"], "supercell_matrix": [[-2, 1, 0], [-2, -3, 0], [2, 1, 2]], "nearest_image_Å": 13, "means_over_directions_in_r²SCAN": {"optical_permittivity": 2.4, "static_permittivity": 4.5, "mean_longitudinal_optical_phonon_meV": 124}, "masses_of_one_band_and_valley_in_HSE06": {"electron": {"density_of_states": 0.49, "harmonic_mean": 0.49}, "hole": {"density_of_states": 4.2, "harmonic_mean": 3.0}}}, "notes_on_the_results": {"notes_with_values_in_HSE06_unless_they_name_another_method": ["At the other charge's structure F_i–F_i(0) has a lower electronic state than the one whose values are given: by 0.12 eV in HSE06 (net spin 0 μB), 0.61 eV in DD-r²SCAN (net spin 0 μB), 0.34 eV in HISS (net spin 0 μB) and 0.11 eV in r²SCAN (net spin 0 μB).", "This F_i–F_i(-1) lies 0.45 eV above the lowest that was found at that charge, and so is metastable. The level between the two charges' lowest states is at 3.67 eV from the valence band's edge.", "F_i–F_i(-1) is never the lowest charge (a negative U), by at least 0.31 eV: 0 and -2 are equal at 3.36 eV from the valence band's edge.", "In r²SCAN the carrier changes its orbital on the defect between the minima. The curves keep to one orbital, so barriers beyond that change are less sure.", "A level that involves a strongly relaxed state can depend on the cell. "]}, "run_times": ["HSE06 relaxation and search for lower electronic states in our DFT code, 4 runs (146 atoms): 20 to 36 s each on one H100.", "HSE06 in our DFT code: both charges' relaxations, the points of both curves, and the searches for lower electronic states (146 atoms): 158 s on one H100.", "HSE06 relaxation of the perfect supercell, and band edges in the primitive cell, in our DFT code (144 atoms): 15 s on one H200.", "HSE06 electron–phonon couplings with the band edges in our DFT code (146 atoms): 79 s on one H100.", "DD-r²SCAN in our DFT code: both charges' relaxations, the points of both curves, and the searches for lower electronic states (146 atoms): 279 s on one H100.", "DD-r²SCAN relaxation of the perfect supercell, and band edges in the primitive cell, in our DFT code (144 atoms): 16 s on one H200.", "HISS in our DFT code: both charges' relaxations, the points of both curves, and the searches for lower electronic states (146 atoms): 188 s on one H100.", "HISS relaxation of the perfect supercell, and band edges in the primitive cell, in our DFT code (144 atoms): 24 s on one H200.", "r²SCAN in our DFT code: both charges' relaxations, the points of both curves, and the searches for lower electronic states (146 atoms): 765 s on 32 vCPUs (AMD EPYC 9755).", "r²SCAN relaxation of the perfect supercell, and band edges in the primitive cell, in our DFT code (144 atoms): 10 s on 32 vCPUs (AMD EPYC)."]}